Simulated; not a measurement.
{"film": "amorphous Ga–Zn oxide (Ga:Zn = 1:5)", "defect": "an oxygen vacancy", "method": "Plane-wave PAW DFT in VASP 6.6.1, with the potentials In_d, Ga_d_GW, Zn, O and H, at 450 eV, in a periodic amorphous cell of about 72 metal atoms, made self-consistent at the one k-point (¼, ¼, ¼). Each run begins with a rough one in PBEsol, which in a charged cell gives a BRMIX warning, as it starts from neutral atoms. Every run is a single point at a structure that r²SCAN relaxed in our DFT code, in a cell that a learned potential had quenched. A defect's structure is a minimum from a search about one site. It needn't be the lowest there, nor its charge the stable one. The cell has one defect for about 100 O, and a uniform background cancels any charge. Its O are matched to the perfect film's by the least movement, which also names any vacant site, and a distance from the defect is from the nearest of that site and its H. r²SCAN and LAK are meta-GGAs, and HSE06 is a screened hybrid. A hyperfine coupling, as ESR or ENDOR sees it, is between the cell's one unpaired electron and a nucleus, with the atoms at rest, scalar relativity and no spin–orbit coupling. It has an isotropic (Fermi contact) part and a dipolar one, and its principal values include both. The core's polarisation is included for O, and left out for the metals. The nuclear g-factors are 5.586 for ¹H, −0.758 for ¹⁷O, 1.231 for ¹¹⁵In, 1.344 for ⁶⁹Ga and 0.350 for ⁶⁷Zn, from PySCF's table. An atom's spin is that within its own sphere, so the atoms' spins add up to less than one, and H's small sphere holds only about 37% of a neutral H atom's. The spread is the share of the atoms over which the spin lies, by the participation ratio of their spins' sizes. The pattern's standard deviation is that in field of all the ESR lines together, resolved splittings included, from the couplings of all the cell's In, Ga and H, taken as those isotopes, over all directions, at a g of 2 and in a much greater field. It isn't one line's width, and where one nucleus gives most of it, ESR may see separate lines. In, Ga and Zn count as bonded to O within 2.65, 2.35 and 2.5 Å, and to H within 2.45, 2.2 and 2.25, and H to O within 1.3.", "film's_making": "The film is modelled by 7 cubic, periodic and stoichiometric cells of 150 atoms, with no surface and no hydrogen of their own. A learned potential cooled each from a melt, at 30 K/ps from 1,900 to 700 K, at no pressure. Most compositions were cooled more slowly, but those like this one then tend to crystallise. 1 more of this film's cells was dropped for beginning to crystallise. r²SCAN relaxed the cells to zero pressure, though a cube keeps a shear stress of about 1 GPa, and aged them: it put a vacancy (neutral, and +2) or a proton at each O, or a hydride beside each metal atom, relaxed, undid that and relaxed again, and kept any form that was over 0.04 eV lower with no O–O or metal–metal bond. A wider search can still find lower ones. A sputtered or ALD film isn't made so, and its structure may differ.", "known_errors": "Such a form is almost never the stable one, and many sites have none. Of about 2,100, 99% lay over the mean of the two neighbouring charges in HSE06, and a neutral H atom by 1.7 to 3.2 eV. In eight small radicals in r²SCAN, each element's largest principal values were on average within 3% of those of PySCF with all electrons. In another, whose spin lies in a p orbital of O, r²SCAN's isotropic part there was 50% too large, and HSE06's 4%. At a Zn with spin in its d shell, the core's term that is left out can exceed the isotropic coupling. In six defects' cells in r²SCAN, four k-points moved the largest isotropic coupling by at most 3%, though in three the gap closed, so a larger cell, which wasn't tried, might not hold the electron so. LAK's and HSE06's values are at r²SCAN's structure, and would differ at their own. No second code has repeated a film.", "lab_check": "Against the largest principal values at ten nuclei, of interstitial Zn in ZnSe, H in CaF₂, muonium in MgO and the radicals ZnH, GaO and InO, HSE06's median miss was 5%, with eight within 30%, which passes our bars of 15% and three quarters. r²SCAN's was 5%, and LAK's 6%. But the only Ga and In among them, in GaO and InO, were 46 and 68% too small in HSE06, 30 and 44% in r²SCAN, and 10 and 12% in LAK. We found no measured coupling of a vacancy, or in a film.", "series": "Hyperfine couplings: oxygen vacancies in amorphous Ga–Zn oxide (Ga:Zn = 1:5)", "cell": {"name": "cell 6, site 113", "atoms_with_no_defect": "Ga12 Zn60 O78", "side_Å": 12.24, "film's_density_g/cm³": 5.27}, "charge": "+1", "metals_about_the_vacant_site_in_the_perfect_film": "GaZn3", "atoms_within_4_Å_of_the_defect_or_described_below,_by_their_numbers_in_this_cell,_xyz_in_Å": "the vacant site: 0.00 0.00 0.00; Ga 0: -0.40 1.64 -0.02; Zn 52: 0.87 -0.25 1.61; O 110: 0.74 -2.06 0.83; O 79: -2.11 1.07 0.32; O 137: 0.08 1.75 -1.78; Zn 53: -2.69 -0.53 -0.55; Zn 58: 1.62 -2.12 -0.87; O 94: -0.38 0.08 3.06; O 97: 2.43 -0.65 -1.87; Zn 35: 1.30 0.67 -2.78; Zn 64: -1.00 -2.61 1.45; O 93: 2.79 -0.63 1.57; O 74: -2.65 -1.49 1.21; Zn 27: 3.35 0.07 -0.18; O 102: -2.16 -1.87 -1.80; O 115: -0.07 3.38 0.58; Zn 45: -2.36 -0.15 2.60; Zn 33: 1.83 2.98 1.22; O 117: 0.20 -3.17 -1.93; Ga 11: -0.83 -2.04 -3.09; O 119: -0.01 -0.55 -3.85; O 123: 1.72 1.97 2.88; O 108: 3.43 1.89 0.61; Zn 60: -0.89 2.82 -3.05; Zn 42: -3.68 2.20 0.59", "electrons": "one more than O²⁻, OH⁻, H⁻ and H₂ need", "spin's_spread": {"r²SCAN": 0.057, "LAK": 0.056, "HSE06": 0.047}, "atom_with_the_most_spin_in_its_sphere": {"r²SCAN": "Ga 0", "LAK": "Ga 0", "HSE06": "Ga 0"}, "nuclei,_which_are_any_H_and_the_atoms_with_the_most_spin_or_contact_density": [{"nucleus": "⁶⁹Ga of atom 0", "neighbours": "O at 1.83, 1.83 and 1.87 Å; nearest metal Zn at 2.80 Å", "from_the_defect_Å": 1.69, "in_the_perfect_film": "O at 1.81, 1.86, 1.86 and 1.87 Å; nearest metal Zn at 2.73 Å", "moved_from_there_Å": 0.48, "spin_in_s,_p_and_d": {"r²SCAN": "0.071 0.094 0.013", "LAK": "0.074 0.096 0.012", "HSE06": "0.077 0.102 0.015"}, "isotropic_coupling_MHz": {"r²SCAN": 1357, "LAK": 1412, "HSE06": 1441}, "principal_values_MHz": {"r²SCAN": [1291, 1294, 1486], "LAK": [1340, 1344, 1552], "HSE06": [1369, 1373, 1579]}}, {"nucleus": "⁶⁷Zn of atom 52", "neighbours": "O at 1.94, 1.96 and 1.98 Å; nearest metal Ga at 2.80 Å", "from_the_defect_Å": 1.84, "in_the_perfect_film": "O at 1.94, 1.94, 2.01 and 2.05 Å; nearest metal Zn at 2.84 Å", "moved_from_there_Å": 0.25, "spin_in_s,_p_and_d": {"r²SCAN": "0.022 0.042 0.022", "LAK": "0.022 0.043 0.021", "HSE06": "0.026 0.045 0.018"}, "isotropic_coupling_MHz": {"r²SCAN": 97, "LAK": 93, "HSE06": 108}, "principal_values_MHz": {"r²SCAN": [85, 90, 116], "LAK": [80, 85, 113], "HSE06": [96, 101, 128]}}, {"nucleus": "¹⁷O of atom 79", "neighbours_(and_how_many_O_each_metal_has)": "Ga at 1.83 Å (3 O), Zn at 1.91 Å (4 O), Zn at 1.95 Å (4 O)", "from_the_defect_Å": 2.39, "in_the_perfect_film": "Ga at 1.87 Å (4 O), Zn at 1.96 Å (4 O), Zn at 1.99 Å (4 O), Ga at 2.21 Å (5 O)", "moved_from_there_Å": 0.93, "spin_in_s,_p_and_d": {"r²SCAN": "0.006 0.052 0.000", "LAK": "0.006 0.055 0.000", "HSE06": "0.006 0.050 0.000"}, "isotropic_coupling_MHz": {"r²SCAN": -53.9, "LAK": -55.4, "HSE06": -54.9}, "principal_values_MHz": {"r²SCAN": [-43.4, -43.5, -74.9], "LAK": [-44.9, -45.4, -76.0], "HSE06": [-44.4, -44.7, -75.6]}}, {"nucleus": "¹⁷O of atom 115", "neighbours_(and_how_many_O_each_metal_has)": "Ga at 1.87 Å (3 O), Zn at 2.04 Å (4 O), Zn at 2.04 Å (4 O), Zn at 2.14 Å (4 O)", "from_the_defect_Å": 3.43, "in_the_perfect_film": "Ga at 1.86 Å (4 O), Zn at 2.02 Å (4 O), Zn at 2.11 Å (4 O), Zn at 2.14 Å (4 O)", "moved_from_there_Å": 0.18, "spin_in_s,_p_and_d": {"r²SCAN": "0.004 0.050 0.000", "LAK": "0.004 0.053 0.000", "HSE06": "0.005 0.051 0.000"}, "isotropic_coupling_MHz": {"r²SCAN": -36.2, "LAK": -38.1, "HSE06": -37.0}, "principal_values_MHz": {"r²SCAN": [-25.9, -26.0, -56.7], "LAK": [-28.1, -28.4, -57.9], "HSE06": [-26.2, -26.5, -58.3]}}, {"nucleus": "⁶⁷Zn of atom 60", "neighbours": "O at 1.90, 1.93, 1.98 and 2.02 Å; nearest metal Zn at 2.73 Å", "from_the_defect_Å": 4.25, "in_the_perfect_film": "O at 1.89, 1.92, 1.96 and 1.99 Å; nearest metal Zn at 2.66 Å", "moved_from_there_Å": 0.26, "spin_in_s,_p_and_d": {"r²SCAN": "0.004 0.004 0.002", "LAK": "0.004 0.004 0.002", "HSE06": "0.004 0.004 0.001"}, "isotropic_coupling_MHz": {"r²SCAN": 18.7, "LAK": 17.8, "HSE06": 16.5}, "principal_values_MHz": {"r²SCAN": [17.6, 17.8, 20.8], "LAK": [16.7, 16.9, 20.0], "HSE06": [15.6, 15.7, 18.3]}}, {"nucleus": "⁶⁷Zn of atom 42", "neighbours": "O at 1.95, 1.96, 1.98 and 2.00 Å; nearest metal Zn at 2.75 Å", "from_the_defect_Å": 4.33, "in_the_perfect_film": "O at 1.95, 1.98, 1.99 and 2.00 Å; nearest metal Zn at 2.72 Å", "moved_from_there_Å": 0.12, "spin_in_s,_p_and_d": {"r²SCAN": "0.003 0.004 0.003", "LAK": "0.003 0.004 0.003", "HSE06": "0.003 0.003 0.002"}, "isotropic_coupling_MHz": {"r²SCAN": 12.1, "LAK": 11.4, "HSE06": 11.4}, "principal_values_MHz": {"r²SCAN": [10.9, 11.4, 14.1], "LAK": [10.2, 10.6, 13.4], "HSE06": [10.4, 10.7, 13.1]}}], "ESR_pattern's_standard_deviation_mT": {"whole": {"r²SCAN": 54.3, "LAK": 56.5, "HSE06": 57.7}, "without_the_nucleus_that_adds_most": {"r²SCAN": 0.4, "LAK": 0.4, "HSE06": 0.3}}, "run_times": ["r²SCAN single point with spin, and hyperfine couplings, in VASP (149 atoms): 1,171 s on 16 vCPUs (AMD EPYC).", "LAK single point with spin, and hyperfine couplings, in VASP (149 atoms): 948 s on 16 vCPUs (AMD EPYC).", "HSE06 single point with spin, and hyperfine couplings, in VASP (149 atoms): 2,218 s on 32 vCPUs (Intel Xeon)."]}